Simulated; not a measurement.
{"material": "amorphous Al₃₂Ta₇Te₆₁ oxide", "nominal_atomic_percent": {"Al": 11.13, "O": 65.22, "Ta": 2.43, "Te": 21.22}, "how_its_cells_were_made": "The learned potential PET-MAD-S 1.6 cooled 6 melts of about 102 atoms (starting temperature 3200 to 4000 K) at 70 to 89 K/ps, with its pressure corrected to DFT's, to 45% of their starting temperature, and then to 300 K in a few ps. VASP, in r²SCAN+rVV10 without spin, then relaxed each glass's atoms and volume at 0 K. Springs kept the hot anions from pairing. So fast a quench leaves more disorder than a real glass has, and the composition may really crystallise or unmix.", "cell": "Number 2 of 6. One cell's values scatter about the glass's.", "atoms_in_the_cell": {"Al": 12, "O": 67, "Ta": 2, "Te": 22}, "structure": {"method": "A learned potential's quench, last relaxed in r²SCAN+rVV10 by our DFT code.", "cubic_cell_side_angstrom": 11.5, "positions_angstrom": {"Al": [[8.43, 2.59, 4.64], [1.7, 0.9, 7.71], [7.91, 7.91, 2.64], [2.59, 5.27, 7.68], [5.57, 4.69, 7.04], [6.63, 10.84, 11.38], [5.41, 8.78, 8.45], [0.76, 9.44, 10.95], [3.19, 5.03, 2.22], [11.33, 6.19, 7.87], [7.24, 0.1, 8.58], [8.2, 5.9, 5.35]], "O": [[11.3, 9.01, 6.56], [4.14, 1.67, 4.62], [6.53, 5.33, 11.27], [5.75, 8.3, 4.26], [6.82, 2.53, 5.33], [6.26, 5.82, 5.74], [1.04, 9.52, 9.19], [8.11, 6.49, 3.62], [10.55, 4.83, 8.7], [1.45, 2.43, 3.93], [10.73, 3.42, 2.77], [10.73, 6.15, 3.44], [7.89, 9.46, 3.45], [10.01, 1.15, 0.96], [6.31, 4.45, 8.62], [8.45, 3.35, 9.42], [10.73, 5.48, 0.82], [10.52, 9.77, 11.23], [0.26, 2.7, 11.48], [2.3, 10.81, 7.16], [9.4, 10.37, 5.56], [2.48, 9.28, 3.49], [2.09, 6.36, 1.56], [6.44, 11.41, 1.52], [4.29, 4.32, 0.94], [1.99, 2.1, 6.5], [2.45, 9.4, 0.18], [5.32, 2.33, 2.35], [3.71, 9.1, 8.93], [2.6, 4.11, 8.96], [4.79, 2.95, 10.05], [11.42, 0.47, 7.2], [5.15, 9.93, 11.05], [3.82, 0.54, 0.7], [7.94, 9.74, 11.21], [9.55, 1.77, 5.7], [3.31, 4.41, 3.86], [6.58, 7.76, 1.49], [6.9, 2.76, 0.19], [8.36, 1.76, 3.1], [6.09, 7.39, 9.33], [6.14, 11.29, 4.5], [2.04, 4.69, 6.12], [0.4, 7.66, 11.26], [0.96, 1.72, 9.21], [11.09, 9.07, 3.87], [4.33, 7.2, 11.49], [0.92, 11.38, 11.26], [8.39, 4.89, 6.91], [4.46, 6.38, 2.67], [11.02, 5.93, 6.14], [4.65, 3.29, 6.48], [3.32, 1.3, 8.63], [8.6, 7.59, 6.01], [1.77, 3.95, 1.64], [6.93, 0.66, 10.24], [5.15, 8.34, 6.73], [6.58, 1.69, 8.05], [6.47, 10.12, 8.27], [1.48, 6.5, 8.21], [1.53, 6.97, 4.46], [10.14, 7.4, 8.34], [10.67, 0.22, 3.45], [9.29, 8.04, 1.55], [8.9, 0.25, 8.07], [8.84, 4.32, 4.41], [4.23, 5.84, 7.28]], "Ta": [[6.59, 2.69, 9.73], [2.8, 3.0, 5.08]], "Te": [[9.54, 5.0, 2.56], [10.02, 1.66, 7.5], [5.13, 6.01, 10.19], [4.87, 0.52, 2.36], [0.58, 5.33, 4.76], [0.72, 2.45, 2.05], [1.09, 8.23, 2.98], [6.07, 3.95, 1.39], [9.13, 0.23, 2.33], [11.13, 1.12, 10.66], [0.91, 5.88, 0.11], [2.83, 2.55, 9.94], [4.75, 7.95, 1.7], [8.68, 5.13, 8.76], [5.43, 1.53, 6.06], [11.21, 10.57, 5.06], [3.45, 10.69, 10.76], [4.74, 7.05, 5.44], [6.96, 9.7, 5.04], [2.13, 9.06, 7.77], [9.5, 8.8, 7.19], [9.24, 8.41, 11.22]]}}, "density": {"method": "The volume that VASP's r²SCAN+rVV10 gave after the learned potential's quench.", "known_error": "It was 4% from the measured density (root mean square) in 45 oxide glasses and dense films.", "g_per_cm3": 4.98}, "thermal_conductivity": {"method": "Calculated by the harmonic theory of Allen and Feldman, in r²SCAN+rVV10 without spin, by our plane-wave PAW DFT code. That relaxed the cell's atoms again at its volume, to 0.003 eV/Å, and found its force constants by perturbation theory, at 500 eV and Γ. They were interpolated to 4×4×4 wavevectors, with the long-ranged forces of the Born charges. A mode's diffusivity sums its couplings to the others by the heat flux, and we gave that sum's delta function a Gaussian's standard deviation of 1 meV, which is four spacings of the lower half of the modes. The modes have Bose–Einstein statistics, and the structure is frozen at every temperature. Anharmonicity, the long free paths of sound waves, any electrons' heat and a film's interfaces are left out.", "known_error": "It usually reads low, and it failed its check on films. For about 55 bulk oxide glasses at room temperature, it gave a median 0.8 of the measured value, and 0.65 to 1.1 for eight in ten. About a quarter of those were measured as diffusivities, which we multiplied by our own heat capacities. For 19 oxide and nitride films the median was 0.8 too, but that range was 0.5 to 1.6, and it predicted the changes between one laboratory's films no better than assuming none. In–Zn and In–Ga–Zn oxides read 0.45 to 0.75, and no oxide of Hf or Zr could be checked. Other temperatures are nearly unchecked, and the cold values can be much lower still, as Si₃N₄'s was at 100 K.", "at_300_k_w_per_m_k": 0.537, "along_x_y_and_z_at_300_k_w_per_m_k": [0.571, 0.511, 0.529], "by_temperature_w_per_m_k": {"100 K": 0.303, "150 K": 0.395, "200 K": 0.458, "250 K": 0.504, "300 K": 0.537, "400 K": 0.582, "500 K": 0.607, "600 K": 0.623}}, "dielectric_response": {"method": "Perturbation theory in r²SCAN+rVV10 by our DFT code, on a shifted 2×2×2 mesh, with the ions' part from the harmonic modes at Γ. One soft mode can dominate that part in a cell.", "known_error": "These weren't themselves checked against measurements. In 356 oxide cells both constants were a median 2% above those of a method in VASP, whose static constant erred by about 25% against measured oxides. That one was 1.6 to 1.8 times too high for five of nine films with much La or Zr, and only 0.4 to 0.6 of the four highest measured constants, those of Nb₂O₅, SrTa₂O₆, LaLuO₃ and a bismuth borate.", "electronic_dielectric_constant": 3.81, "static_dielectric_constant": 13.1, "mean_born_charges_e": {"Al": 3.12, "O": -2.02, "Ta": 5.77, "Te": 3.94}}, "run_times": ["r²SCAN+rVV10 relaxation, perturbation theory with a field and Allen–Feldman sums in our DFT code (103 atoms): 606 s on 16 vCPUs (AMD EPYC)."]}